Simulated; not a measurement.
{"formula": "AgAu4Zn5", "space_group": "P4/mmm", "property": "orbital make-up of the electronic states", "method": {"name": "r²SCAN, with Löwdin's projections of the states", "program": "our DFT code", "known_error": "In our tests on 61 crystals, our DFT code and VASP agreed within 0.05 eV on a centre and 1 point on a share nine times in ten, but another choice of orbitals often changes a share by 10 to 60% of itself, and typically moves a centre by 0.1 eV, or by 0.3 for an early metal's d and 0.7 for a metal's p."}, "notes": ["Our DFT code projects the states on free atoms' orbitals, made orthogonal by Löwdin's method, and our own script averages over energy, so counts and shares are approximate.", "A shell's centre is the mean energy of the middle 80% of its filled states, over all its element's atoms, and its marks are the means around their 10% and 90% points. Its count includes its share of the bonds, so a formally empty shell has one too.", "In our tests against measurement (in arXiv:1505.05245 and arXiv:2007.11150), r²SCAN put the d states of Zn and Cd 1.6 to 3.2 eV too high.", "Energies are from the Fermi level, and states are counted down to −12 eV, or −17 for Zn 3d. A shell may have gaps between its marks, so its centre is a mean and needn't be a level. Weight in a distant band can pull a mark far out, and the centre too.", "Densities of states are of both spins, and are converged to about 5%, except beside narrow peaks and in dips. Those at the Fermi level are averaged over about 0.1 eV, so beside a steep edge they take in its tail.", "These states are calculated without spin–orbit coupling, which would split Au 5d."], "caution": "Some of these results are doubtful; see the notes after them.", "values": {"filled_shells": {"Ag 4d": {"electrons_per_atom": 9.9, "centre_eV": -5.43, "lower_mark_eV": -6.9, "upper_mark_eV": -4.4}, "Au 5d": {"electrons_per_atom": 9.8, "centre_eV": -5.15, "lower_mark_eV": -7.2, "upper_mark_eV": -3.8}, "Zn 3d": {"electrons_per_atom": 10.0, "centre_eV": -7.91, "lower_mark_eV": -8.3, "upper_mark_eV": -6.8}}, "states_at_the_fermi_level_per_eV_per_atom": 0.23, "mean_states_per_eV_per_atom_in_ranges_from_the_fermi_level": {"−1.5 to 0 eV": 0.26, "−0.3 to 0 eV": 0.24, "0 to 0.3 eV": 0.22, "0 to 1.5 eV": 0.2}, "shares_at_the_fermi_level_percent": {"Au 5d": 9, "Ag 4d": 1, "Zn 3d": 1, "the rest": 88}, "states_at_the_fermi_level_per_eV_per_atom_of_its_element": {"Ag 4d": 0.034, "Au 5d": 0.053, "Zn 3d": 0.005}}, "structure": {"cell": {"a": 3.179, "c": 15.418}, "sites": [["Ag", "1a", 0, 0, 0], ["Au", "2g", 0, 0, 0.1989], ["Au", "2g", 0, 0, 0.3998], ["Zn", "1d", 0.5, 0.5, 0.5], ["Zn", "2h", 0.5, 0.5, 0.1012], ["Zn", "2h", 0.5, 0.5, 0.2996]], "relaxed_in": "r²SCAN", "starting_structure": "a calculated one from the Alexandria database"}, "ground_state": {"method": "r²SCAN", "program": "our DFT code", "energy_above_hull_meV_per_atom": 18, "magnetic_order": "none"}, "notes_on_the_results": {"notes": ["Within 1.5 eV of the Fermi level the density of states, per eV and atom and averaged over about 0.1 eV, is highest (0.29) at the lower end of that range. Within 1.5 eV of the Fermi level it is lowest (0.18) at +1.25 eV.", "The rest of the states lies in shells that aren't named, such as most elements' outer s, or in no orbital, as between the atoms. At the Fermi level it is so large that the named shells are a poor description. Most metals' empty p shells aren't projected on, so their neighbours' counts and shares take in part of that weight."]}, "run_times": {"this_property": ["Our DFT code, r²SCAN single point with density of states (10 atoms, 363 k-points, 2,205-point k-mesh for the density of states): 17 s on 16 vCPUs (AMD EPYC)."]}}